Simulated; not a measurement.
{"series": "A radical breaks one of a surface atom's bonds (the etchant: Cl; the atom's end groups: Cl₃; the atom's bonds to the solid: 1; the atom that the radical attacks: the reacting one; the earlier steps: 2 × Cl₂; the kind of bond: one to the solid)", "what_changes": "the surface and its site", "about": "These values are gathered from the members' own records, and the series may have further members that aren't given here. A pair of members is compared in the methods that have both. The methods disagree on it if two put it in opposite orders, each by more than any stated margin, and it's otherwise too close to tell if one is within that margin. Signs are counted likewise. A percentage is null where the mean size is within the margin. Agreement between methods doesn't show that they're right.", "quantities": [{"quantity": "the barrier from the lowest earlier minimum on the surface to the saddle, in eV", "methods_and_checks": ["Plane-wave PAW DFT on slabs in the DFT code, with no zero-point terms. A learned potential proposed the structures, r²SCAN+rVV10 converged them, and any other method is a single point on those. For five abstractions of H from silanes and germane by H or Br atoms in the gas, whose measured activation energies are 0.03 to 0.22 eV, r²SCAN+rVV10 and HSE06-D3(BJ) gave no barrier, and CCSD(T) on r²SCAN+rVV10's paths was 67% too low, so all missed our mark. The highest step of one atom's removal didn't predict the measured activation energies of eight whole etches of Si and SiO₂, and missed our mark. Three of those, all by halogens or their atoms, had a stage for which no path to a stable product was found, and the other five were off by 0.8 eV on average (about 80%). RPBE has no dispersion term, so can put a state that dispersion binds, as it does a large adsorbed molecule, far too high. The methods' agreement is therefore also counted without it. A value “on a cluster” is a hybrid's on the slab, corrected to the named method on a cluster that is cut from it, and so isn't independent of that hybrid's."], "members": [{"member": "Ge(100)-(2×1), with one Cl on each dimer atom; site 1; (*Ge)GeCl₃; bond to *Ge (a back bond)", "note": "Its own record lists a doubt. Earlier steps left its group in a pit, and the value includes the relief of any strain there. Its layer is crowded, and the value includes that strain or its relief.", "r²SCAN+rVV10": 0.31, "HSE06-D3(BJ)": 0.42, "rev-vdW-DF2": 0.21, "RPBE": 0.39, "ωB97M-V on a cluster": 0.51}, {"member": "Si(100)-(2×1), with one Cl on each dimer atom; site 1; (*Si)SiCl₃; bond to *Si (a back bond)", "note": "Its own record lists a doubt. Earlier steps left its group in a pit, and the value includes the relief of any strain there. Its layer is crowded, and the value includes that strain or its relief. Its path was found by leading the etchant in along one line, and a free one may react elsewhere first.", "r²SCAN+rVV10": 0.44, "CCSD(T) on a cluster": 0.62, "HSE06-D3(BJ)": 0.62, "rev-vdW-DF2": 0.34, "RPBE": 0.48, "ωB97M-V on a cluster": 0.63}, {"member": "Si₀.₅Ge₀.₅(100)-(2×1), with one Cl on each dimer atom; site 1; (*Si)SiCl₃; bond to *Si (a back bond)", "note": "Its own record lists a doubt. Earlier steps left its group in a pit, and the value includes the relief of any strain there. Its layer is crowded, and the value includes that strain or its relief.", "r²SCAN+rVV10": 0.46, "HSE06-D3(BJ)": 0.61, "rev-vdW-DF2": 0.39, "RPBE": 0.56}, {"member": "Si₀.₅Ge₀.₅(100)-(2×1), with one Cl on each dimer atom; site 2; (*Si)GeCl₃; bond to *Si (a back bond)", "note": "Its own record lists a doubt. Earlier steps left its group in a pit, and the value includes the relief of any strain there. Its layer is crowded, and the value includes that strain or its relief.", "r²SCAN+rVV10": 0.39, "CCSD(T) on a cluster": 0.6, "HSE06-D3(BJ)": 0.46, "rev-vdW-DF2": 0.22, "RPBE": 0.41, "ωB97M-V on a cluster": 0.55}, {"member": "Si₀.₅Ge₀.₅(100)-(2×1), with one Cl on each dimer atom; site 3; (*Ge)GeCl₃; bond to *Ge (a back bond)", "note": "Its own record lists a doubt. Earlier steps left its group in a pit, and the value includes the relief of any strain there. Its layer is crowded, and the value includes that strain or its relief.", "r²SCAN+rVV10": 0.4, "CCSD(T) on a cluster": 0.61, "HSE06-D3(BJ)": 0.47, "rev-vdW-DF2": 0.24, "RPBE": 0.42, "ωB97M-V on a cluster": 0.56}, {"member": "Si₀.₅Ge₀.₅(100)-(2×1), with one Cl on each dimer atom; site 4; (*Ge)SiCl₃; bond to *Ge (a back bond)", "note": "Its own record lists a doubt. Earlier steps left its group in a pit, and the value includes the relief of any strain there. Its layer is crowded, and the value includes that strain or its relief.", "r²SCAN+rVV10": 0.39, "HSE06-D3(BJ)": 0.55, "rev-vdW-DF2": 0.33, "RPBE": 0.45, "ωB97M-V on a cluster": 0.72}, {"member": "Si₀.₅Ge₀.₅(100)-(2×1), with one Cl on each dimer atom; site 5; (*Si)GeCl₃; bond to *Si (a back bond)", "note": "Its own record lists a doubt. Earlier steps left its group in a pit, and the value includes the relief of any strain there. Its layer is crowded, and the value includes that strain or its relief.", "r²SCAN+rVV10": 0.48, "HSE06-D3(BJ)": 0.6, "rev-vdW-DF2": 0.35, "RPBE": 0.5, "ωB97M-V on a cluster": 0.57}, {"member": "Si₀.₅Ge₀.₅(100)-(2×1), with one Cl on each dimer atom; site 6; (*Si)SiCl₃; bond to *Si (a back bond)", "note": "Its own record lists a doubt. Earlier steps left its group in a pit, and the value includes the relief of any strain there. Its layer is crowded, and the value includes that strain or its relief.", "r²SCAN+rVV10": 0.4, "CCSD(T) on a cluster": 0.72, "HSE06-D3(BJ)": 0.55, "rev-vdW-DF2": 0.3, "RPBE": 0.47, "ωB97M-V on a cluster": 0.66}], "agreement": {"margin": 0.03, "all methods but RPBE and ωB97M-V on a cluster and CCSD(T) on a cluster": {"on_each_member's_sign": {"agree": 8, "disagree": 0}, "on_each_pair's_order": {"agree": 15, "disagree": 0, "too_close_to_tell": 13}}, "all methods": {"on_each_member's_sign": {"agree": 8, "disagree": 0}, "on_each_pair's_order": {"agree": 9, "disagree": 5, "too_close_to_tell": 14}}, "HSE06-D3(BJ) against r²SCAN+rVV10": {"on_each_member's_sign": {"agree": 8, "disagree": 0}, "on_each_pair's_order": {"agree": 19, "disagree": 0, "too_close_to_tell": 9}, "mean_difference": 0.126, "mean_absolute_difference_as_percent_of_the_mean_size": 30.9, "mean_absolute_difference_in_changes_between_members_as_percent_of_their_mean_size": 81.1}, "rev-vdW-DF2 against r²SCAN+rVV10": {"on_each_member's_sign": {"agree": 8, "disagree": 0}, "on_each_pair's_order": {"agree": 15, "disagree": 0, "too_close_to_tell": 13}, "mean_difference": -0.111, "mean_absolute_difference_as_percent_of_the_mean_size": 27.2, "mean_absolute_difference_in_changes_between_members_as_percent_of_their_mean_size": 77.5}, "RPBE against r²SCAN+rVV10": {"on_each_member's_sign": {"agree": 8, "disagree": 0}, "on_each_pair's_order": {"agree": 14, "disagree": 0, "too_close_to_tell": 14}, "mean_difference": 0.0512, "mean_absolute_difference_as_percent_of_the_mean_size": 12.5, "mean_absolute_difference_in_changes_between_members_as_percent_of_their_mean_size": 60.9}, "ωB97M-V on a cluster against r²SCAN+rVV10": {"on_each_member's_sign": {"agree": 7, "disagree": 0}, "on_each_pair's_order": {"agree": 8, "disagree": 4, "too_close_to_tell": 9}, "mean_difference": 0.199, "mean_absolute_difference_as_percent_of_the_mean_size": 49.5, "mean_absolute_difference_in_changes_between_members_as_percent_of_their_mean_size": 154.8}, "CCSD(T) on a cluster against r²SCAN+rVV10": {"on_each_member's_sign": {"agree": 4, "disagree": 0}, "on_each_pair's_order": {"agree": 0, "disagree": 1, "too_close_to_tell": 5}, "mean_difference": 0.23, "mean_absolute_difference_as_percent_of_the_mean_size": 56.4, "mean_absolute_difference_in_changes_between_members_as_percent_of_their_mean_size": null}}}, {"quantity": "the largest rise on the whole way from the reactants to the products, any desorption included, in eV", "methods_and_checks": ["Plane-wave PAW DFT on slabs in the DFT code, with no zero-point terms. A learned potential proposed the structures, r²SCAN+rVV10 converged them, and any other method is a single point on those. For five abstractions of H from silanes and germane by H or Br atoms in the gas, whose measured activation energies are 0.03 to 0.22 eV, r²SCAN+rVV10 and HSE06-D3(BJ) gave no barrier, and CCSD(T) on r²SCAN+rVV10's paths was 67% too low, so all missed our mark. The highest step of one atom's removal didn't predict the measured activation energies of eight whole etches of Si and SiO₂, and missed our mark. Three of those, all by halogens or their atoms, had a stage for which no path to a stable product was found, and the other five were off by 0.8 eV on average (about 80%). RPBE has no dispersion term, so can put a state that dispersion binds, as it does a large adsorbed molecule, far too high. The methods' agreement is therefore also counted without it. A value “on a cluster” is a hybrid's on the slab, corrected to the named method on a cluster that is cut from it, and so isn't independent of that hybrid's."], "members": [{"member": "Ge(100)-(2×1), with one Cl on each dimer atom; site 1; (*Ge)GeCl₃; bond to *Ge (a back bond)", "note": "Its own record lists a doubt. Earlier steps left its group in a pit, and the value includes the relief of any strain there. Its layer is crowded, and the value includes that strain or its relief.", "r²SCAN+rVV10": 0.34, "HSE06-D3(BJ)": 0.43, "rev-vdW-DF2": 0.32, "RPBE": 0.39}, {"member": "Si(100)-(2×1), with one Cl on each dimer atom; site 1; (*Si)SiCl₃; bond to *Si (a back bond)", "note": "Its own record lists a doubt. Earlier steps left its group in a pit, and the value includes the relief of any strain there. Its layer is crowded, and the value includes that strain or its relief. Its path was found by leading the etchant in along one line, and a free one may react elsewhere first.", "r²SCAN+rVV10": 0.44, "CCSD(T) on a cluster": 0.62, "HSE06-D3(BJ)": 0.62, "rev-vdW-DF2": 0.34, "RPBE": 0.48, "ωB97M-V on a cluster": 0.63}, {"member": "Si₀.₅Ge₀.₅(100)-(2×1), with one Cl on each dimer atom; site 1; (*Si)SiCl₃; bond to *Si (a back bond)", "note": "Its own record lists a doubt. Earlier steps left its group in a pit, and the value includes the relief of any strain there. Its layer is crowded, and the value includes that strain or its relief.", "r²SCAN+rVV10": 0.46, "HSE06-D3(BJ)": 0.61, "rev-vdW-DF2": 0.39, "RPBE": 0.56}, {"member": "Si₀.₅Ge₀.₅(100)-(2×1), with one Cl on each dimer atom; site 2; (*Si)GeCl₃; bond to *Si (a back bond)", "note": "Its own record lists a doubt. Earlier steps left its group in a pit, and the value includes the relief of any strain there. Its layer is crowded, and the value includes that strain or its relief.", "r²SCAN+rVV10": 0.39, "CCSD(T) on a cluster": 0.6, "HSE06-D3(BJ)": 0.46, "rev-vdW-DF2": 0.31, "RPBE": 0.41, "ωB97M-V on a cluster": 0.55}, {"member": "Si₀.₅Ge₀.₅(100)-(2×1), with one Cl on each dimer atom; site 3; (*Ge)GeCl₃; bond to *Ge (a back bond)", "note": "Its own record lists a doubt. Earlier steps left its group in a pit, and the value includes the relief of any strain there. Its layer is crowded, and the value includes that strain or its relief.", "r²SCAN+rVV10": 0.4, "CCSD(T) on a cluster": 0.61, "HSE06-D3(BJ)": 0.47, "rev-vdW-DF2": 0.33, "RPBE": 0.42, "ωB97M-V on a cluster": 0.56}, {"member": "Si₀.₅Ge₀.₅(100)-(2×1), with one Cl on each dimer atom; site 4; (*Ge)SiCl₃; bond to *Ge (a back bond)", "note": "Its own record lists a doubt. Earlier steps left its group in a pit, and the value includes the relief of any strain there. Its layer is crowded, and the value includes that strain or its relief.", "r²SCAN+rVV10": 0.39, "HSE06-D3(BJ)": 0.55, "rev-vdW-DF2": 0.33, "RPBE": 0.45, "ωB97M-V on a cluster": 0.72}, {"member": "Si₀.₅Ge₀.₅(100)-(2×1), with one Cl on each dimer atom; site 5; (*Si)GeCl₃; bond to *Si (a back bond)", "note": "Its own record lists a doubt. Earlier steps left its group in a pit, and the value includes the relief of any strain there. Its layer is crowded, and the value includes that strain or its relief.", "r²SCAN+rVV10": 0.48, "HSE06-D3(BJ)": 0.6, "rev-vdW-DF2": 0.35, "RPBE": 0.5, "ωB97M-V on a cluster": 0.57}, {"member": "Si₀.₅Ge₀.₅(100)-(2×1), with one Cl on each dimer atom; site 6; (*Si)SiCl₃; bond to *Si (a back bond)", "note": "Its own record lists a doubt. Earlier steps left its group in a pit, and the value includes the relief of any strain there. Its layer is crowded, and the value includes that strain or its relief.", "r²SCAN+rVV10": 0.4, "CCSD(T) on a cluster": 0.72, "HSE06-D3(BJ)": 0.55, "rev-vdW-DF2": 0.3, "RPBE": 0.47, "ωB97M-V on a cluster": 0.66}], "agreement": {"margin": 0.03, "all methods but RPBE and CCSD(T) on a cluster and ωB97M-V on a cluster": {"on_each_member's_sign": {"agree": 8, "disagree": 0}, "on_each_pair's_order": {"agree": 8, "disagree": 0, "too_close_to_tell": 20}}, "all methods": {"on_each_member's_sign": {"agree": 8, "disagree": 0}, "on_each_pair's_order": {"agree": 5, "disagree": 5, "too_close_to_tell": 18}}, "HSE06-D3(BJ) against r²SCAN+rVV10": {"on_each_member's_sign": {"agree": 8, "disagree": 0}, "on_each_pair's_order": {"agree": 18, "disagree": 0, "too_close_to_tell": 10}, "mean_difference": 0.124, "mean_absolute_difference_as_percent_of_the_mean_size": 30.0, "mean_absolute_difference_in_changes_between_members_as_percent_of_their_mean_size": 96.6}, "rev-vdW-DF2 against r²SCAN+rVV10": {"on_each_member's_sign": {"agree": 8, "disagree": 0}, "on_each_pair's_order": {"agree": 8, "disagree": 0, "too_close_to_tell": 20}, "mean_difference": -0.0788, "mean_absolute_difference_as_percent_of_the_mean_size": 19.1, "mean_absolute_difference_in_changes_between_members_as_percent_of_their_mean_size": 72.3}, "RPBE against r²SCAN+rVV10": {"on_each_member's_sign": {"agree": 8, "disagree": 0}, "on_each_pair's_order": {"agree": 14, "disagree": 0, "too_close_to_tell": 14}, "mean_difference": 0.0475, "mean_absolute_difference_as_percent_of_the_mean_size": 11.5, "mean_absolute_difference_in_changes_between_members_as_percent_of_their_mean_size": 63.5}, "ωB97M-V on a cluster against r²SCAN+rVV10": {"on_each_member's_sign": {"agree": 6, "disagree": 0}, "on_each_pair's_order": {"agree": 2, "disagree": 4, "too_close_to_tell": 9}, "mean_difference": 0.198, "mean_absolute_difference_as_percent_of_the_mean_size": 47.6, "mean_absolute_difference_in_changes_between_members_as_percent_of_their_mean_size": 255.0}, "CCSD(T) on a cluster against r²SCAN+rVV10": {"on_each_member's_sign": {"agree": 4, "disagree": 0}, "on_each_pair's_order": {"agree": 0, "disagree": 1, "too_close_to_tell": 5}, "mean_difference": 0.23, "mean_absolute_difference_as_percent_of_the_mean_size": 56.4, "mean_absolute_difference_in_changes_between_members_as_percent_of_their_mean_size": null}}}, {"quantity": "the saddle's energy from the gas, in eV", "methods_and_checks": ["Plane-wave PAW DFT on slabs in the DFT code, with no zero-point terms. A learned potential proposed the structures, r²SCAN+rVV10 converged them, and any other method is a single point on those. For five abstractions of H from silanes and germane by H or Br atoms in the gas, whose measured activation energies are 0.03 to 0.22 eV, r²SCAN+rVV10 and HSE06-D3(BJ) gave no barrier, and CCSD(T) on r²SCAN+rVV10's paths was 67% too low, so all missed our mark. The highest step of one atom's removal didn't predict the measured activation energies of eight whole etches of Si and SiO₂, and missed our mark. Three of those, all by halogens or their atoms, had a stage for which no path to a stable product was found, and the other five were off by 0.8 eV on average (about 80%). RPBE has no dispersion term, so can put a state that dispersion binds, as it does a large adsorbed molecule, far too high. The methods' agreement is therefore also counted without it. A value “on a cluster” is a hybrid's on the slab, corrected to the named method on a cluster that is cut from it, and so isn't independent of that hybrid's."], "members": [{"member": "Ge(100)-(2×1), with one Cl on each dimer atom; site 1; (*Ge)GeCl₃; bond to *Ge (a back bond)", "note": "Its own record lists a doubt. Earlier steps left its group in a pit, and the value includes the relief of any strain there. Its layer is crowded, and the value includes that strain or its relief.", "r²SCAN+rVV10": -0.02, "HSE06-D3(BJ)": 0.16, "rev-vdW-DF2": -0.23, "RPBE": 0.28, "ωB97M-V on a cluster": 0.27}, {"member": "Si(100)-(2×1), with one Cl on each dimer atom; site 1; (*Si)SiCl₃; bond to *Si (a back bond)", "note": "Its own record lists a doubt. Earlier steps left its group in a pit, and the value includes the relief of any strain there. Its layer is crowded, and the value includes that strain or its relief. Its path was found by leading the etchant in along one line, and a free one may react elsewhere first.", "r²SCAN+rVV10": 0.06, "CCSD(T) on a cluster": 0.48, "HSE06-D3(BJ)": 0.32, "rev-vdW-DF2": -0.14, "RPBE": 0.33, "ωB97M-V on a cluster": 0.41}, {"member": "Si₀.₅Ge₀.₅(100)-(2×1), with one Cl on each dimer atom; site 1; (*Si)SiCl₃; bond to *Si (a back bond)", "note": "Its own record lists a doubt. Earlier steps left its group in a pit, and the value includes the relief of any strain there. Its layer is crowded, and the value includes that strain or its relief.", "r²SCAN+rVV10": 0.07, "HSE06-D3(BJ)": 0.3, "rev-vdW-DF2": -0.12, "RPBE": 0.38}, {"member": "Si₀.₅Ge₀.₅(100)-(2×1), with one Cl on each dimer atom; site 2; (*Si)GeCl₃; bond to *Si (a back bond)", "note": "Its own record lists a doubt. Earlier steps left its group in a pit, and the value includes the relief of any strain there. Its layer is crowded, and the value includes that strain or its relief.", "r²SCAN+rVV10": 0.02, "CCSD(T) on a cluster": 0.48, "HSE06-D3(BJ)": 0.17, "rev-vdW-DF2": -0.24, "RPBE": 0.28, "ωB97M-V on a cluster": 0.35}, {"member": "Si₀.₅Ge₀.₅(100)-(2×1), with one Cl on each dimer atom; site 3; (*Ge)GeCl₃; bond to *Ge (a back bond)", "note": "Its own record lists a doubt. Earlier steps left its group in a pit, and the value includes the relief of any strain there. Its layer is crowded, and the value includes that strain or its relief.", "r²SCAN+rVV10": 0.03, "CCSD(T) on a cluster": 0.5, "HSE06-D3(BJ)": 0.17, "rev-vdW-DF2": -0.23, "RPBE": 0.28, "ωB97M-V on a cluster": 0.35}, {"member": "Si₀.₅Ge₀.₅(100)-(2×1), with one Cl on each dimer atom; site 4; (*Ge)SiCl₃; bond to *Ge (a back bond)", "note": "Its own record lists a doubt. Earlier steps left its group in a pit, and the value includes the relief of any strain there. Its layer is crowded, and the value includes that strain or its relief.", "r²SCAN+rVV10": -0.01, "HSE06-D3(BJ)": 0.24, "rev-vdW-DF2": -0.19, "RPBE": 0.26, "ωB97M-V on a cluster": 0.43}, {"member": "Si₀.₅Ge₀.₅(100)-(2×1), with one Cl on each dimer atom; site 5; (*Si)GeCl₃; bond to *Si (a back bond)", "note": "Its own record lists a doubt. Earlier steps left its group in a pit, and the value includes the relief of any strain there. Its layer is crowded, and the value includes that strain or its relief.", "r²SCAN+rVV10": 0.07, "HSE06-D3(BJ)": 0.28, "rev-vdW-DF2": -0.16, "RPBE": 0.33, "ωB97M-V on a cluster": 0.36}, {"member": "Si₀.₅Ge₀.₅(100)-(2×1), with one Cl on each dimer atom; site 6; (*Si)SiCl₃; bond to *Si (a back bond)", "note": "Its own record lists a doubt. Earlier steps left its group in a pit, and the value includes the relief of any strain there. Its layer is crowded, and the value includes that strain or its relief.", "r²SCAN+rVV10": 0.02, "CCSD(T) on a cluster": 0.46, "HSE06-D3(BJ)": 0.25, "rev-vdW-DF2": -0.2, "RPBE": 0.31, "ωB97M-V on a cluster": 0.38}], "agreement": {"margin": 0.03, "all methods but RPBE and ωB97M-V on a cluster and CCSD(T) on a cluster": {"on_each_member's_sign": {"agree": 0, "disagree": 8}, "on_each_pair's_order": {"agree": 12, "disagree": 1, "too_close_to_tell": 15}}, "all methods": {"on_each_member's_sign": {"agree": 0, "disagree": 8}, "on_each_pair's_order": {"agree": 7, "disagree": 4, "too_close_to_tell": 17}}, "HSE06-D3(BJ) against r²SCAN+rVV10": {"on_each_member's_sign": {"agree": 3, "disagree": 0, "too_close_to_tell": 5}, "on_each_pair's_order": {"agree": 14, "disagree": 1, "too_close_to_tell": 13}, "mean_difference": 0.206, "mean_absolute_difference_as_percent_of_the_mean_size": 550.0, "mean_absolute_difference_in_changes_between_members_as_percent_of_their_mean_size": 130.2}, "rev-vdW-DF2 against r²SCAN+rVV10": {"on_each_member's_sign": {"agree": 0, "disagree": 3, "too_close_to_tell": 5}, "on_each_pair's_order": {"agree": 13, "disagree": 1, "too_close_to_tell": 14}, "mean_difference": -0.219, "mean_absolute_difference_as_percent_of_the_mean_size": 583.3, "mean_absolute_difference_in_changes_between_members_as_percent_of_their_mean_size": 87.1}, "RPBE against r²SCAN+rVV10": {"on_each_member's_sign": {"agree": 3, "disagree": 0, "too_close_to_tell": 5}, "on_each_pair's_order": {"agree": 12, "disagree": 0, "too_close_to_tell": 16}, "mean_difference": 0.276, "mean_absolute_difference_as_percent_of_the_mean_size": 736.7, "mean_absolute_difference_in_changes_between_members_as_percent_of_their_mean_size": 61.2}, "ωB97M-V on a cluster against r²SCAN+rVV10": {"on_each_member's_sign": {"agree": 2, "disagree": 0, "too_close_to_tell": 5}, "on_each_pair's_order": {"agree": 6, "disagree": 2, "too_close_to_tell": 13}, "mean_difference": 0.34, "mean_absolute_difference_as_percent_of_the_mean_size": 1034.8, "mean_absolute_difference_in_changes_between_members_as_percent_of_their_mean_size": 147.6}, "CCSD(T) on a cluster against r²SCAN+rVV10": {"on_each_member's_sign": {"agree": 1, "disagree": 0, "too_close_to_tell": 3}, "on_each_pair's_order": {"agree": 0, "disagree": 0, "too_close_to_tell": 6}, "mean_difference": 0.448, "mean_absolute_difference_as_percent_of_the_mean_size": 1376.9, "mean_absolute_difference_in_changes_between_members_as_percent_of_their_mean_size": null}}}, {"quantity": "the adsorption energy, in eV", "methods_and_checks": ["Plane-wave PAW DFT on slabs in the DFT code, with no zero-point terms. A learned potential proposed the structures, r²SCAN+rVV10 converged them, and any other method is a single point on those. For five abstractions of H from silanes and germane by H or Br atoms in the gas, whose measured activation energies are 0.03 to 0.22 eV, r²SCAN+rVV10 and HSE06-D3(BJ) gave no barrier, and CCSD(T) on r²SCAN+rVV10's paths was 67% too low, so all missed our mark. The highest step of one atom's removal didn't predict the measured activation energies of eight whole etches of Si and SiO₂, and missed our mark. Three of those, all by halogens or their atoms, had a stage for which no path to a stable product was found, and the other five were off by 0.8 eV on average (about 80%). RPBE has no dispersion term, so can put a state that dispersion binds, as it does a large adsorbed molecule, far too high. The methods' agreement is therefore also counted without it. A value “on a cluster” is a hybrid's on the slab, corrected to the named method on a cluster that is cut from it, and so isn't independent of that hybrid's."], "members": [{"member": "Ge(100)-(2×1), with one Cl on each dimer atom; site 1; (*Ge)GeCl₃; bond to *Ge (a back bond)", "note": "Its own record lists a doubt. Earlier steps left its group in a pit, and the value includes the relief of any strain there. Its layer is crowded, and the value includes that strain or its relief.", "r²SCAN+rVV10": -0.33, "HSE06-D3(BJ)": -0.26, "rev-vdW-DF2": -0.44, "RPBE": -0.11, "ωB97M-V on a cluster": -0.24}, {"member": "Si(100)-(2×1), with one Cl on each dimer atom; site 1; (*Si)SiCl₃; bond to *Si (a back bond)", "note": "Its own record lists a doubt. Earlier steps left its group in a pit, and the value includes the relief of any strain there. Its layer is crowded, and the value includes that strain or its relief.", "r²SCAN+rVV10": -0.38, "CCSD(T) on a cluster": -0.14, "HSE06-D3(BJ)": -0.3, "rev-vdW-DF2": -0.48, "RPBE": -0.14, "ωB97M-V on a cluster": -0.22}, {"member": "Si₀.₅Ge₀.₅(100)-(2×1), with one Cl on each dimer atom; site 1; (*Si)SiCl₃; bond to *Si (a back bond)", "note": "Its own record lists a doubt. Earlier steps left its group in a pit, and the value includes the relief of any strain there. Its layer is crowded, and the value includes that strain or its relief.", "r²SCAN+rVV10": -0.39, "HSE06-D3(BJ)": -0.31, "rev-vdW-DF2": -0.51, "RPBE": -0.18, "ωB97M-V on a cluster": -0.29}, {"member": "Si₀.₅Ge₀.₅(100)-(2×1), with one Cl on each dimer atom; site 2; (*Si)GeCl₃; bond to *Si (a back bond)", "note": "Its own record lists a doubt. Earlier steps left its group in a pit, and the value includes the relief of any strain there. Its layer is crowded, and the value includes that strain or its relief.", "r²SCAN+rVV10": -0.37, "CCSD(T) on a cluster": -0.12, "HSE06-D3(BJ)": -0.29, "rev-vdW-DF2": -0.46, "RPBE": -0.12, "ωB97M-V on a cluster": -0.2}, {"member": "Si₀.₅Ge₀.₅(100)-(2×1), with one Cl on each dimer atom; site 3; (*Ge)GeCl₃; bond to *Ge (a back bond)", "note": "Its own record lists a doubt. Earlier steps left its group in a pit, and the value includes the relief of any strain there. Its layer is crowded, and the value includes that strain or its relief.", "r²SCAN+rVV10": -0.37, "CCSD(T) on a cluster": -0.12, "HSE06-D3(BJ)": -0.3, "rev-vdW-DF2": -0.47, "RPBE": -0.14, "ωB97M-V on a cluster": -0.21}, {"member": "Si₀.₅Ge₀.₅(100)-(2×1), with one Cl on each dimer atom; site 4; (*Ge)SiCl₃; bond to *Ge (a back bond)", "note": "Its own record lists a doubt. Earlier steps left its group in a pit, and the value includes the relief of any strain there. Its layer is crowded, and the value includes that strain or its relief.", "r²SCAN+rVV10": -0.4, "HSE06-D3(BJ)": -0.31, "rev-vdW-DF2": -0.52, "RPBE": -0.19, "ωB97M-V on a cluster": -0.29}, {"member": "Si₀.₅Ge₀.₅(100)-(2×1), with one Cl on each dimer atom; site 5; (*Si)GeCl₃; bond to *Si (a back bond)", "note": "Its own record lists a doubt. Earlier steps left its group in a pit, and the value includes the relief of any strain there. Its layer is crowded, and the value includes that strain or its relief.", "r²SCAN+rVV10": -0.41, "HSE06-D3(BJ)": -0.32, "rev-vdW-DF2": -0.51, "RPBE": -0.18, "ωB97M-V on a cluster": -0.22}, {"member": "Si₀.₅Ge₀.₅(100)-(2×1), with one Cl on each dimer atom; site 6; (*Si)SiCl₃; bond to *Si (a back bond)", "note": "Its own record lists a doubt. Earlier steps left its group in a pit, and the value includes the relief of any strain there. Its layer is crowded, and the value includes that strain or its relief.", "r²SCAN+rVV10": -0.38, "CCSD(T) on a cluster": -0.25, "HSE06-D3(BJ)": -0.3, "rev-vdW-DF2": -0.5, "RPBE": -0.17, "ωB97M-V on a cluster": -0.28}], "agreement": {"margin": 0.03, "all methods but RPBE and ωB97M-V on a cluster and CCSD(T) on a cluster": {"on_each_member's_sign": {"agree": 8, "disagree": 0}, "on_each_pair's_order": {"agree": 5, "disagree": 0, "too_close_to_tell": 23}}, "all methods": {"on_each_member's_sign": {"agree": 8, "disagree": 0}, "on_each_pair's_order": {"agree": 3, "disagree": 1, "too_close_to_tell": 24}}, "HSE06-D3(BJ) against r²SCAN+rVV10": {"on_each_member's_sign": {"agree": 8, "disagree": 0}, "on_each_pair's_order": {"agree": 6, "disagree": 0, "too_close_to_tell": 22}, "mean_difference": 0.08, "mean_absolute_difference_as_percent_of_the_mean_size": 21.1, "mean_absolute_difference_in_changes_between_members_as_percent_of_their_mean_size": null}, "rev-vdW-DF2 against r²SCAN+rVV10": {"on_each_member's_sign": {"agree": 8, "disagree": 0}, "on_each_pair's_order": {"agree": 7, "disagree": 0, "too_close_to_tell": 21}, "mean_difference": -0.107, "mean_absolute_difference_as_percent_of_the_mean_size": 28.4, "mean_absolute_difference_in_changes_between_members_as_percent_of_their_mean_size": null}, "RPBE against r²SCAN+rVV10": {"on_each_member's_sign": {"agree": 8, "disagree": 0}, "on_each_pair's_order": {"agree": 6, "disagree": 0, "too_close_to_tell": 22}, "mean_difference": 0.225, "mean_absolute_difference_as_percent_of_the_mean_size": 59.4, "mean_absolute_difference_in_changes_between_members_as_percent_of_their_mean_size": null}, "ωB97M-V on a cluster against r²SCAN+rVV10": {"on_each_member's_sign": {"agree": 8, "disagree": 0}, "on_each_pair's_order": {"agree": 3, "disagree": 1, "too_close_to_tell": 24}, "mean_difference": 0.135, "mean_absolute_difference_as_percent_of_the_mean_size": 35.6, "mean_absolute_difference_in_changes_between_members_as_percent_of_their_mean_size": null}, "CCSD(T) on a cluster against r²SCAN+rVV10": {"on_each_member's_sign": {"agree": 4, "disagree": 0}, "on_each_pair's_order": {"agree": 0, "disagree": 0, "too_close_to_tell": 6}, "mean_difference": 0.217, "mean_absolute_difference_as_percent_of_the_mean_size": 58.0, "mean_absolute_difference_in_changes_between_members_as_percent_of_their_mean_size": null}}}, {"quantity": "the reaction energy, in eV", "methods_and_checks": ["Plane-wave PAW DFT on slabs in the DFT code, with no zero-point terms. A learned potential proposed the structures, r²SCAN+rVV10 converged them, and any other method is a single point on those. For five abstractions of H from silanes and germane by H or Br atoms in the gas, whose measured activation energies are 0.03 to 0.22 eV, r²SCAN+rVV10 and HSE06-D3(BJ) gave no barrier, and CCSD(T) on r²SCAN+rVV10's paths was 67% too low, so all missed our mark. The highest step of one atom's removal didn't predict the measured activation energies of eight whole etches of Si and SiO₂, and missed our mark. Three of those, all by halogens or their atoms, had a stage for which no path to a stable product was found, and the other five were off by 0.8 eV on average (about 80%). RPBE has no dispersion term, so can put a state that dispersion binds, as it does a large adsorbed molecule, far too high. The methods' agreement is therefore also counted without it. A value “on a cluster” is a hybrid's on the slab, corrected to the named method on a cluster that is cut from it, and so isn't independent of that hybrid's."], "members": [{"member": "Ge(100)-(2×1), with one Cl on each dimer atom; site 1; (*Ge)GeCl₃; bond to *Ge (a back bond)", "note": "Its own record lists a doubt. Earlier steps left its group in a pit, and the value includes the relief of any strain there. Its layer is crowded, and the value includes that strain or its relief.", "r²SCAN+rVV10": -3.18, "HSE06-D3(BJ)": -3.04, "rev-vdW-DF2": -3.14, "RPBE": -4.74}, {"member": "Si(100)-(2×1), with one Cl on each dimer atom; site 1; (*Si)SiCl₃; bond to *Si (a back bond)", "note": "Its own record lists a doubt. Earlier steps left its group in a pit, and the value includes the relief of any strain there. Its layer is crowded, and the value includes that strain or its relief.", "r²SCAN+rVV10": -4.49, "HSE06-D3(BJ)": -4.2, "rev-vdW-DF2": -4.28, "RPBE": -5.95}, {"member": "Si₀.₅Ge₀.₅(100)-(2×1), with one Cl on each dimer atom; site 1; (*Si)SiCl₃; bond to *Si (a back bond)", "note": "Its own record lists a doubt. Earlier steps left its group in a pit, and the value includes the relief of any strain there. Its layer is crowded, and the value includes that strain or its relief.", "r²SCAN+rVV10": -4.21, "HSE06-D3(BJ)": -3.97, "rev-vdW-DF2": -4.03, "RPBE": -5.66}, {"member": "Si₀.₅Ge₀.₅(100)-(2×1), with one Cl on each dimer atom; site 2; (*Si)GeCl₃; bond to *Si (a back bond)", "note": "Its own record lists a doubt. Earlier steps left its group in a pit, and the value includes the relief of any strain there. Its layer is crowded, and the value includes that strain or its relief.", "r²SCAN+rVV10": -3.32, "HSE06-D3(BJ)": -3.14, "rev-vdW-DF2": -3.19, "RPBE": -4.85}, {"member": "Si₀.₅Ge₀.₅(100)-(2×1), with one Cl on each dimer atom; site 3; (*Ge)GeCl₃; bond to *Ge (a back bond)", "note": "Its own record lists a doubt. Earlier steps left its group in a pit, and the value includes the relief of any strain there. Its layer is crowded, and the value includes that strain or its relief.", "r²SCAN+rVV10": -3.31, "HSE06-D3(BJ)": -3.11, "rev-vdW-DF2": -3.19, "RPBE": -4.83}, {"member": "Si₀.₅Ge₀.₅(100)-(2×1), with one Cl on each dimer atom; site 4; (*Ge)SiCl₃; bond to *Ge (a back bond)", "note": "Its own record lists a doubt. Earlier steps left its group in a pit, and the value includes the relief of any strain there. Its layer is crowded, and the value includes that strain or its relief.", "r²SCAN+rVV10": -4.36, "HSE06-D3(BJ)": -4.13, "rev-vdW-DF2": -4.22, "RPBE": -5.86, "ωB97M-V on a cluster": -4.29}, {"member": "Si₀.₅Ge₀.₅(100)-(2×1), with one Cl on each dimer atom; site 5; (*Si)GeCl₃; bond to *Si (a back bond)", "note": "Its own record lists a doubt. Earlier steps left its group in a pit, and the value includes the relief of any strain there. Its layer is crowded, and the value includes that strain or its relief.", "r²SCAN+rVV10": -3.65, "HSE06-D3(BJ)": -3.49, "rev-vdW-DF2": -3.55, "RPBE": -5.28, "ωB97M-V on a cluster": -3.51}, {"member": "Si₀.₅Ge₀.₅(100)-(2×1), with one Cl on each dimer atom; site 6; (*Si)SiCl₃; bond to *Si (a back bond)", "note": "Its own record lists a doubt. Earlier steps left its group in a pit, and the value includes the relief of any strain there. Its layer is crowded, and the value includes that strain or its relief.", "r²SCAN+rVV10": -3.96, "HSE06-D3(BJ)": -3.71, "rev-vdW-DF2": -3.8, "RPBE": -5.41}], "agreement": {"margin": 0.03, "all methods but RPBE and ωB97M-V on a cluster": {"on_each_member's_sign": {"agree": 8, "disagree": 0}, "on_each_pair's_order": {"agree": 27, "disagree": 0, "too_close_to_tell": 1}}, "all methods": {"on_each_member's_sign": {"agree": 8, "disagree": 0}, "on_each_pair's_order": {"agree": 27, "disagree": 0, "too_close_to_tell": 1}}, "HSE06-D3(BJ) against r²SCAN+rVV10": {"on_each_member's_sign": {"agree": 8, "disagree": 0}, "on_each_pair's_order": {"agree": 27, "disagree": 0, "too_close_to_tell": 1}, "mean_difference": 0.211, "mean_absolute_difference_as_percent_of_the_mean_size": 5.5, "mean_absolute_difference_in_changes_between_members_as_percent_of_their_mean_size": 9.8}, "rev-vdW-DF2 against r²SCAN+rVV10": {"on_each_member's_sign": {"agree": 8, "disagree": 0}, "on_each_pair's_order": {"agree": 27, "disagree": 0, "too_close_to_tell": 1}, "mean_difference": 0.135, "mean_absolute_difference_as_percent_of_the_mean_size": 3.5, "mean_absolute_difference_in_changes_between_members_as_percent_of_their_mean_size": 9.9}, "RPBE against r²SCAN+rVV10": {"on_each_member's_sign": {"agree": 8, "disagree": 0}, "on_each_pair's_order": {"agree": 27, "disagree": 0, "too_close_to_tell": 1}, "mean_difference": -1.51, "mean_absolute_difference_as_percent_of_the_mean_size": 39.7, "mean_absolute_difference_in_changes_between_members_as_percent_of_their_mean_size": 11.7}, "ωB97M-V on a cluster against r²SCAN+rVV10": {"on_each_member's_sign": {"agree": 2, "disagree": 0}, "on_each_pair's_order": {"agree": 1, "disagree": 0}, "mean_difference": 0.105, "mean_absolute_difference_as_percent_of_the_mean_size": 2.6, "mean_absolute_difference_in_changes_between_members_as_percent_of_their_mean_size": 9.9}}}]}